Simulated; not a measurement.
{"formula": "YMgFe4", "space_group": "F-43m", "property": "optical response and colour of a metal", "method": {"name": "r²SCAN", "program": "dft", "known_error": "In our tests on 21 metals, its reflectance near 633 nm missed the measured one by 4 percentage points in the median, but by 19 to 28 in copper, TiN and AuAl₂, and in an earlier test by 38 in VN."}, "notes": ["The spectrum is that of independent particles, without local fields or spin–orbit coupling. The free electrons' damping isn't calculated, but taken as 0.1 eV. The transitions between bands are smeared by 0.1 eV, and their lifetimes, which would smooth peaks and dips, are left out.", "A reflectance is a flat surface's at normal incidence, and the colour is that of its mirror reflection in daylight. They and ε are means over polarisations. The film is free-standing and has that mean ε, and the sunlight is AM1.5G. The sphere is far smaller than the wavelength, and a value for a range is a mean over photon energy.", "These are the figures of the magnetic order that is given, and can change much with that order. The plasma energy and colour can be far off if the moments are false.", "The lowest plasmon is taken as the first energy at which ε₁ rises through zero with an ε₂ under 2, or under 5 if that zero is sharp. The strongest peak of energy loss can lie far higher. Over 8 eV ε₁ often grazes zero, so the plasmon can be many eV wide, and another zero could have counted. Its energy hasn't been tested against measurement.", "The remaining notes are on the crystal's structure and ground state.", "r²SCAN puts the magnetic metals Cr, Fe and Co too low in energy beside many of their compounds, so one that has been made can seem unstable, most of all where that element is among its competing phases.", "r²SCAN can give a metal moments that are too large, or that the real one lacks, and can choose the wrong order."], "values": {"unscreened_plasma_energy_of_free_electrons_eV": 3.58, "lowest_plasmon_eV": 9.32, "interband_onset_eV": null, "reflectance_percent": {"450 nm": 53, "550 nm": 55, "633 nm": 57, "650 nm": 57}, "permittivity_at_633_nm": {"ε1": -4.3, "ε2": 17}, "interband_ε2": {"0.5 eV": 81, "0.75 eV": 57, "1 eV": 53, "1.25 eV": 32, "1.5 eV": 21, "2 eV": 17, "3 eV": 12, "5 eV": 7.6}, "plasmonic_quality_−ε1/ε2_at_633_nm": 0.25, "colour_CIELAB": {"L*": 79, "a*": 2, "b*": 3, "C*": 3}, "sunlight_absorbed_by_an_opaque_piece_percent": 38, "daylight_through_a_10_nm_film_percent": 28, "absorption_of_a_small_sphere_in_water_um2_per_um3": {"400 to 700 nm": 19, "700 to 1350 nm": 5.1}, "mean_interband_ε2_from_800_to_2500_nm": 47}, "structure": {"cell": {"a": 7.217}, "sites": [["Y", "4a", 0, 0, 0], ["Mg", "4c", 0.25, 0.25, 0.25], ["Fe", "16e", 0.6254, 0.6254, 0.6254]], "relaxed_in": "r²SCAN", "starting_structure": "a calculated one, made by putting other elements into a structure from the Materials Project or the Crystallography Open Database and relaxing it with the learned potential PET-OMat"}, "ground_state": {"method": "r²SCAN", "program": "dft", "energy_above_hull_meV_per_atom": 108, "magnetic_order": "ferromagnetic"}, "notes_on_the_results": {"notes": ["The mean ε₁ first rises through zero at 4.23 eV, but with an ε₂ of 8.3 that is too damped to count as a plasmon. The lowest zero that is sharp, or has little loss, is the plasmon at 9.32 eV.", "Up to 8 eV, the mean ε₂ of the transitions between bands has a local peak of 9.5 at 4.4 eV. It is already over 1 at 0.3 eV, the lowest energy that is looked at, so no onset is given. A clear window, in which it stays under 1 just above the plasmon, is looked for only where the plasmon lies under 5 eV.", "The absorption of a small sphere of it in water has no strong, clear peak between 0.5 and 5 eV, but rises to 69 μm² per μm³ by 5 eV. The sphere's plasmon needs ε₁ near −3.5 and a small ε₂."]}, "run_times": {"this_property": ["r²SCAN single point with independent-particle optics (6 atoms, 1,024 k-points, 102 bands, k·p interpolation between the k-points, spin-polarised): 2.5 min on 4 vCPUs (Intel Xeon)."]}}